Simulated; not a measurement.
{"step": "MoNBr3* → MoNBr2* + Br*", "face": "β-Mo₂N(001)", "about": "Part of a network of reactions for the thermal atomic layer deposition of Mo2N on itself. The slab was cut from the crystal at rev-vdW-DF2's lattice (a = 4.244, c = 7.987 Å), and is 10.3 Å thick, with its lowest 67% of atoms held and Mo and N outermost. In rev-vdW-DF2 it had the lowest surface energy of 12 endings with the film's own formula, of 8 low-index faces that aren't polar, each in its smallest cell. In rev-vdW-DF2's tests of this slab with Cl, CO and an adatom, a finer k-mesh than the energies' moved an energy of adsorption by up to 0.03 eV (1.3%), a wider cell (where the site was the same) by 0.01 eV (0.4%), and more held layers by 0.01 eV (0.6%), where the percentages are of those energies' mean size. In rev-vdW-DF2 3.5% of the bulk crystal's phonon modes are imaginary, down to 125i cm⁻¹, so it may distort, though this slab didn't. By that functional's static energies this ending would take up more N wherever the film is stable, so a lone fragment here binds to a face that would probably be partly covered. Vibrations are taken on a rigid slab, so by the reduced mass the stretch of a bond to one of its N, other than H's, can be a quarter or more too low. The film is taken to be this form of the crystal, though it may grow in another, or be amorphous.", "method": "Plane-wave PAW DFT in our DFT code. rev-vdW-DF2 made the structures and vibrations, from starts that learned potentials proposed, and r²SCAN+rVV10, optB88-vdW and RPBE are single points on those structures. optB88-vdW is close kin to rev-vdW-DF2, so their agreement shows little, and RPBE has no dispersion, so it binds large fragments too weakly. A star marks what is adsorbed. Each fragment is alone in its cell on a clean face, where a film that grows is crowded and rough. Energies are electronic, with no zero-point energy unless they say so. The slab is Mo72N36, with its lowest 72 atoms held, in a cell of 1.08 nm² by 25 Å, with a dipole correction. Its k-mesh is 2×2 shifted for structures and 3×3 shifted for energies, which are extrapolated from a Gaussian smearing of 0.2 eV. Each energy had a search for lower electronic states. rev-vdW-DF2's also tested for a magnet, and the other methods have spin only where it found one. Wavenumbers are with the slab held still, so by the reduced mass the stretch of a bond to one of its atoms is too low, by up to about half where that atom is much the lighter. Reactants and products are each at their lowest found, and apart, from runs that aren't among those timed here. Atoms count as bonded within 1.22 times the sum of their covalent radii plus 0.1 Å, and hollows of different stacking aren't told apart.", "search": "The learned potential PET-MAD began 18 scans and 40 guesses with the bonds half made, and refined the lowest, which it also tried at 24 other places. Another learned potential climbed from 32 copies of the lowest tops. A second search began from a low pose of MoNBr3* that DFT had relaxed, and DFT also tried pulling that apart. DFT tried 3 of the lowest paths, and a lower one may exist. Moves between sites and conformers are taken to be faster than the step. One calculator jumped between all these structures, which is the likely cause of any warning on its trajectory's energy.", "known_errors": ["Against 15 barriers of small molecules on Ru, Rh, Ir and NiAl, derived from measurements (three are those of functionals that match molecular beams, one of them RPBE), the mean absolute error was 0.41 eV (46% of the mean size) in rev-vdW-DF2, 0.50 (55%) in r²SCAN+rVV10, 0.35 (39%) in optB88-vdW and 0.16 (18%) in RPBE. On average rev-vdW-DF2 put the 7 from the gas 0.56 eV (77%) too low, the 5 splittings on the surface 0.29 eV (31%) too low and the 3 recombinations 0.28 eV (22%) too high. In rev-vdW-DF2, 29 differences between them of over 0.2 eV (0.87 on average) were 58% off, and 86% had the right sign. So rev-vdW-DF2 missed our pass mark (0.2 eV and 25%, with differences under 50% off and 85% right in sign). RPBE met it. Trends between faces are barely tested. No measured case had a halogen, a precursor or a large ligand, or was on Mo or a silicide.", "In all 26 whole reactions that were checked against tabulated enthalpies (of metal halides, carbonyls and RuO₄), all four methods put the way from the gaseous precursor to the film too far uphill, by a mean 1.6 to 1.9 eV a molecule (47% to 57% of the mean size). Their spread doesn't show this error, and how it's shared among the steps is unknown.", "A random 162 steps were searched again on PET-MAD alone, about three times as hard and from another seed. In rev-vdW-DF2 its top was over 0.1 eV lower (about 14% of a typical barrier) in 24, and that much higher in 11. Only 10 of the lower ones were converged saddles that lead to the products, and those were at most 0.5 eV lower.", "As a test of the program alone, VASP made r²SCAN+rVV10 single points on the same structures for 1099 steps of smaller fragments without spin. Its barriers differed from our DFT code's by a mean 0.004 eV (0.6% of their mean size), and by at most 0.03."], "outcome": "The top is a saddle that was converged on DFT's forces, with a negative curvature along its mode. DFT relaxations from its two sides gave the structures before and after it. Those could stop at 0.05 eV/Å, so either may be a shelf and no true minimum.", "top_above_the_reactants_eV": {"rev-vdW-DF2": 0.04, "r²SCAN+rVV10": 0.03, "optB88-vdW": 0.04, "RPBE": 0.05, "range": "0.02 eV, of values near zero (0.01 eV without RPBE)"}, "reaction_energy_eV": {"rev-vdW-DF2": -0.06, "r²SCAN+rVV10": -0.01, "optB88-vdW": -0.04, "RPBE": -0.04, "range": "0.05 eV, of values near zero (0.05 eV without RPBE)", "signs": "too near zero to tell"}, "rates": {"about": "By transition-state theory, at kT/h over the highest in free energy of the top and the two sides, with no tunnelling, diffusion or count of equivalent paths. Where two fragments meet, a constant is per site, and is to be multiplied by both coverages. The adsorbate's atoms vibrate harmonically on a rigid slab, with imaginary modes and those under 50 cm⁻¹ raised to that, which understates the entropy of what is loosely bound.", "°C": [200, 300, 400], "forward": {"rev-vdW-DF2_zero_point_change_to_the_top_eV": 0.0, "rev-vdW-DF2_prefactor_over_the_top_at_300_°C_per_s": "3.1e+12", "log10_rate_constant_per_s": {"rev-vdW-DF2": [12.1, 12.1, 12.2], "r²SCAN+rVV10": [12.2, 12.2, 12.3], "optB88-vdW": [12.1, 12.2, 12.3], "RPBE": [12.0, 12.1, 12.2], "range": [0.2, 0.1, 0.1], "range_without_RPBE": [0.1, 0.1, 0.1]}}, "backward": {"rev-vdW-DF2_zero_point_change_to_the_top_eV": 0.0, "rev-vdW-DF2_prefactor_over_the_top_at_300_°C_per_s": "7.4e+11", "log10_rate_constant_per_s": {"rev-vdW-DF2": [10.7, 10.9, 11.1], "r²SCAN+rVV10": [11.4, 11.5, 11.5], "optB88-vdW": [11.0, 11.2, 11.3], "RPBE": [10.9, 11.1, 11.2], "range": [0.7, 0.6, 0.4], "range_without_RPBE": [0.7, 0.6, 0.4]}}}, "in_rev-vdW-DF2": {"apart": {"MoNBr3*": "Mo to 4 Mo; Br to 1 Mo (×3); N to 1 Mo", "MoNBr2*": "Mo to 4 Mo; Br to 1 Mo (×2); N to 1 Mo", "Br*": "Br to 4 Mo"}, "along_the_path": {"before": {"eV_against_the_top_on_the_structures_mesh": -0.05, "parting_Mo1–Br3_Å": 2.82, "bonded": "Mo to 4 Mo; Br to 1 Mo (×3); N to 1 Mo"}, "top": {"eV_against_the_top_on_the_structures_mesh": 0.0, "parting_Mo1–Br3_Å": 3.28, "bonded": "Mo to 4 Mo; Br to 1 Mo (×3); N to 1 Mo"}, "after": {"eV_against_the_top_on_the_structures_mesh": -0.1, "parting_Mo1–Br3_Å": 4.13, "bonded": "Mo to 4 Mo; Br to 1 Mo (×2); Br to 3 Mo; N to 1 Mo"}}, "at_the_top": {"bonds_to_the_slab_Å": {"Mo1–Mo(s)": [2.78, 2.89, 2.9, 3.14], "Br2–Mo(s)": [2.64], "Br3–Mo(s)": [2.61], "Br4–Mo(s)": [2.64], "N5–Mo(s)": [2.04]}, "own_bonds_Å": {"Mo1–Br2": 2.57, "Mo1–Br4": 2.57, "Mo1–N5": 1.73}, "bader_charge_e": -1.35, "bader_charges_e": {"Mo1": 1.09, "Br2": -0.49, "Br3": -0.55, "Br4": -0.49, "N5": -0.92}, "work_function_eV": {"clean": 4.15, "with_it": 4.57}, "d_band_centre_of_the_bonded_atoms_when_clean_eV": -0.3, "largest_move_of_a_slab_atom_Å": 0.18, "wavenumbers_cm-1": "39i 45 67 68 73 99 128 131 151 154 188 237 309 441 869", "structure_Å": "Mo1 0.00 0.00 1.81; Br2 -1.49 2.02 2.39; Br3 2.35 2.28 2.10; Br4 2.00 -1.52 2.38; N5 -1.23 -1.21 1.82; Mo(s) -1.35 -1.33 -0.21; Mo(s) 1.63 1.62 -0.33; Mo(s) -1.34 1.58 -0.22; Mo(s) 1.56 -1.35 -0.22"}}, "run_times": ["a search for a fragment's poses with the learned potential PET-MAD (113 atoms): 816 s on 16 vCPUs (AMD EPYC).", "a search for a step's saddles with the learned potential PET-MAD, 2 runs (113 atoms): 791 to 825 s each on 16 vCPUs (AMD EPYC, Intel Xeon).", "rev-vdW-DF2 search for a saddle and its ends in our DFT code, with the learned potential PET-MAD choosing the steps, 4 runs (113 atoms): 270 to 2,240 s each on 16 vCPUs (AMD EPYC, Intel Xeon).", "rev-vdW-DF2 relaxation of a slab in our DFT code (108 atoms): 56 s on 16 vCPUs (AMD EPYC).", "rev-vdW-DF2 single point on a slab in our DFT code, with a search for lower electronic states, 3 runs (108 to 113 atoms): 35 to 905 s each on 16 vCPUs (AMD EPYC, Intel Xeon).", "r²SCAN+rVV10 single point on a slab in our DFT code, with a search for lower electronic states, 2 runs (108 to 113 atoms): 332 to 501 s each on 16 vCPUs (Intel Xeon).", "optB88-vdW single point on a slab in our DFT code, with a search for lower electronic states, 2 runs (108 to 113 atoms): 70 to 247 s each on 16 vCPUs (AMD EPYC, Intel Xeon).", "RPBE single point on a slab in our DFT code, with a search for lower electronic states, 2 runs (108 to 113 atoms): 84 to 180 s each on 16 vCPUs (Intel Xeon).", "searches for saddles and their ends with a learned potential, and not DFT (113 atoms): 20 s on one shared H100.", "rev-vdW-DF2 force constants of an adsorbate by finite differences in our DFT code (113 atoms): 1,000 s on 16 vCPUs (Intel Xeon)."]}